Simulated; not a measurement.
{"series": "Dopants on 4.17% of the W sites of 2H-WS₂ (7.7×10²⁰ cm⁻³)", "what_changes": "the dopant", "about": "These values are gathered from the members' own records, and the series may have further members that aren't given here. A pair of members is compared in the methods that have both. The methods disagree on it if two put it in opposite orders, each by more than any stated margin, and it's otherwise too close to tell if one is within that margin. Signs are counted likewise. A percentage is null where the mean size is within the margin. Agreement between methods doesn't show that they're right.", "quantities": [{"quantity": "free electrons for each dopant, with holes negative", "methods_and_checks": ["Plane-wave PAW calculations in VASP 6.6.1 (our patched build) of ordered supercells with the undoped lattice, on r²SCAN's structures (with rVV10 in a layered host), with no spin–orbit coupling. Our own script unfolds their bands onto the host's."], "members": [{"member": "Ti", "note": "In r²SCAN, TASK and LAK its carriers are neither clearly free nor clearly bound. In HSE06 a band edge isn't well defined.", "HSE06": 0.0}, {"member": "V", "HSE06": -1.0, "r²SCAN": -1.0, "TASK": -1.0, "LAK": -1.0}, {"member": "Cr", "note": "In TASK and LAK it has a moment. In LAK a band edge isn't well defined. In r²SCAN and TASK other states lie between the host's edges, so the cell's own gap is narrower.", "r²SCAN": 0.0, "TASK": 0.0, "LAK": 0.0}, {"member": "Mn", "note": "It lowers its site's symmetry to the point group mm2. Another site or form lies close, and the other methods might prefer it. In r²SCAN, TASK and LAK it has a moment. In r²SCAN, TASK and LAK a band edge isn't well defined.", "r²SCAN": 0.0, "TASK": 0.0, "LAK": 0.0}, {"member": "Fe", "note": "Another site or form lies close, and the other methods might prefer it. In r²SCAN, TASK and LAK it has a moment. In r²SCAN, TASK and LAK a band edge isn't well defined.", "r²SCAN": 0.0, "TASK": 0.0, "LAK": 0.0}, {"member": "Zr", "note": "In r²SCAN, TASK and LAK its carriers are neither clearly free nor clearly bound. In HSE06 a band edge isn't well defined.", "HSE06": 0.0}, {"member": "Nb", "HSE06": -1.0, "r²SCAN": -1.0, "TASK": -1.0, "LAK": -1.0}, {"member": "Mo", "note": "In TASK other states lie between the host's edges, so the cell's own gap is narrower.", "HSE06": 0.0, "r²SCAN": 0.0, "TASK": 0.0, "LAK": 0.0}, {"member": "Tc", "note": "It lowers its site's symmetry to the point group mm2. Another site or form lies close, and the other methods might prefer it. In r²SCAN, TASK and LAK it has a moment. In r²SCAN and LAK a band edge isn't well defined. In TASK other states lie between the host's edges, so the cell's own gap is narrower.", "r²SCAN": 0.0, "TASK": 0.0, "LAK": 0.0}, {"member": "Ru", "note": "It lowers its site's symmetry to the point group mm2. Another site or form lies close, and the other methods might prefer it. In r²SCAN, TASK and LAK a band edge isn't well defined.", "r²SCAN": 0.0, "TASK": 0.0, "LAK": 0.0}, {"member": "Sn", "note": "In HSE06, r²SCAN, TASK and LAK its carriers are neither clearly free nor clearly bound. In HSE06, r²SCAN, TASK and LAK a band edge isn't well defined."}, {"member": "Hf", "note": "In r²SCAN, TASK and LAK its carriers are neither clearly free nor clearly bound. In HSE06 a band edge isn't well defined.", "HSE06": 0.0}, {"member": "Ta", "HSE06": -1.0, "r²SCAN": -1.0, "TASK": -1.0, "LAK": -1.0}, {"member": "Os", "note": "It lowers its site's symmetry to the point group mm2. In HSE06, r²SCAN and LAK a band edge isn't well defined. In TASK other states lie between the host's edges, so the cell's own gap is narrower.", "HSE06": 0.0, "r²SCAN": 0.0, "TASK": 0.0, "LAK": 0.0}], "agreement": {"margin": 0.15, "all methods": {"on_each_member's_sign": {"agree": 3, "disagree": 0, "too_close_to_tell": 7}, "on_each_pair's_order": {"agree": 21, "disagree": 0, "too_close_to_tell": 24}}, "TASK against r²SCAN": {"on_each_member's_sign": {"agree": 3, "disagree": 0, "too_close_to_tell": 7}, "on_each_pair's_order": {"agree": 21, "disagree": 0, "too_close_to_tell": 24}, "mean_difference": 0.0, "mean_absolute_difference_as_percent_of_the_mean_size": 0.0, "mean_absolute_difference_in_changes_between_members_as_percent_of_their_mean_size": 0.0}, "LAK against r²SCAN": {"on_each_member's_sign": {"agree": 3, "disagree": 0, "too_close_to_tell": 7}, "on_each_pair's_order": {"agree": 21, "disagree": 0, "too_close_to_tell": 24}, "mean_difference": 0.0, "mean_absolute_difference_as_percent_of_the_mean_size": 0.0, "mean_absolute_difference_in_changes_between_members_as_percent_of_their_mean_size": 0.0}, "HSE06 against r²SCAN": {"on_each_member's_sign": {"agree": 3, "disagree": 0, "too_close_to_tell": 2}, "on_each_pair's_order": {"agree": 6, "disagree": 0, "too_close_to_tell": 4}, "mean_difference": 0.0, "mean_absolute_difference_as_percent_of_the_mean_size": 0.0, "mean_absolute_difference_in_changes_between_members_as_percent_of_their_mean_size": 0.0}}}, {"quantity": "the gap between the cell's own filled and empty bands, at the undoped lattice, in eV", "methods_and_checks": ["Plane-wave PAW calculations in VASP 6.6.1 (our patched build) of ordered supercells with the undoped lattice, on r²SCAN's structures (with rVV10 in a layered host), with no spin–orbit coupling. Our own script unfolds their bands onto the host's. It's over the k-points that were run, and counts the dopant's own bands. It's negative where they overlap, and isn't given where the carriers are clearly free or a band is partly filled."], "members": [{"member": "Ti", "note": "In r²SCAN, TASK and LAK its carriers are neither clearly free nor clearly bound. In HSE06 a band edge isn't well defined.", "HSE06": 0.281, "r²SCAN": 0.068, "TASK": 0.112, "LAK": 0.109}, {"member": "Cr", "note": "In TASK and LAK it has a moment. In LAK a band edge isn't well defined. In r²SCAN and TASK other states lie between the host's edges, so the cell's own gap is narrower.", "r²SCAN": 0.697, "TASK": 0.678, "LAK": 0.643}, {"member": "Mn", "note": "It lowers its site's symmetry to the point group mm2. Another site or form lies close, and the other methods might prefer it. In r²SCAN, TASK and LAK it has a moment. In r²SCAN, TASK and LAK a band edge isn't well defined.", "r²SCAN": 0.31, "TASK": 0.348, "LAK": 0.433}, {"member": "Fe", "note": "Another site or form lies close, and the other methods might prefer it. In r²SCAN, TASK and LAK it has a moment. In r²SCAN, TASK and LAK a band edge isn't well defined.", "r²SCAN": 0.164, "TASK": 0.251, "LAK": 0.252}, {"member": "Zr", "note": "In r²SCAN, TASK and LAK its carriers are neither clearly free nor clearly bound. In HSE06 a band edge isn't well defined.", "HSE06": 0.26, "r²SCAN": 0.074, "TASK": 0.125, "LAK": 0.114}, {"member": "Mo", "note": "In TASK other states lie between the host's edges, so the cell's own gap is narrower.", "HSE06": 1.546, "r²SCAN": 1.128, "TASK": 1.297, "LAK": 1.158}, {"member": "Tc", "note": "It lowers its site's symmetry to the point group mm2. Another site or form lies close, and the other methods might prefer it. In r²SCAN, TASK and LAK it has a moment. In r²SCAN and LAK a band edge isn't well defined. In TASK other states lie between the host's edges, so the cell's own gap is narrower.", "r²SCAN": 0.18, "TASK": 0.215, "LAK": 0.332}, {"member": "Ru", "note": "It lowers its site's symmetry to the point group mm2. Another site or form lies close, and the other methods might prefer it. In r²SCAN, TASK and LAK a band edge isn't well defined.", "r²SCAN": 0.43, "TASK": 0.527, "LAK": 0.506}, {"member": "Sn", "note": "In HSE06, r²SCAN, TASK and LAK its carriers are neither clearly free nor clearly bound. In HSE06, r²SCAN, TASK and LAK a band edge isn't well defined.", "r²SCAN": -0.001, "TASK": 0.0, "LAK": -0.001}, {"member": "Hf", "note": "In r²SCAN, TASK and LAK its carriers are neither clearly free nor clearly bound. In HSE06 a band edge isn't well defined.", "HSE06": 0.255, "r²SCAN": 0.08, "TASK": 0.131, "LAK": 0.12}, {"member": "Os", "note": "It lowers its site's symmetry to the point group mm2. In HSE06, r²SCAN and LAK a band edge isn't well defined. In TASK other states lie between the host's edges, so the cell's own gap is narrower.", "HSE06": 0.992, "r²SCAN": 0.483, "TASK": 0.604, "LAK": 0.562}], "agreement": {"margin": 0.01, "all methods": {"on_each_member's_sign": {"agree": 10, "disagree": 0, "too_close_to_tell": 1}, "on_each_pair's_order": {"agree": 51, "disagree": 3, "too_close_to_tell": 1}}, "TASK against r²SCAN": {"on_each_member's_sign": {"agree": 10, "disagree": 0, "too_close_to_tell": 1}, "on_each_pair's_order": {"agree": 52, "disagree": 1, "too_close_to_tell": 2}, "mean_difference": 0.0614, "mean_absolute_difference_as_percent_of_the_mean_size": 19.7, "mean_absolute_difference_in_changes_between_members_as_percent_of_their_mean_size": 16.7}, "LAK against r²SCAN": {"on_each_member's_sign": {"agree": 10, "disagree": 0, "too_close_to_tell": 1}, "on_each_pair's_order": {"agree": 53, "disagree": 0, "too_close_to_tell": 2}, "mean_difference": 0.0559, "mean_absolute_difference_as_percent_of_the_mean_size": 20.0, "mean_absolute_difference_in_changes_between_members_as_percent_of_their_mean_size": 17.7}, "HSE06 against r²SCAN": {"on_each_member's_sign": {"agree": 5, "disagree": 0}, "on_each_pair's_order": {"agree": 7, "disagree": 1, "too_close_to_tell": 2}, "mean_difference": 0.3, "mean_absolute_difference_as_percent_of_the_mean_size": 81.9, "mean_absolute_difference_in_changes_between_members_as_percent_of_their_mean_size": 35.6}}}, {"quantity": "the change in the gap between the host's band edges, at the undoped lattice, in eV", "methods_and_checks": ["Plane-wave PAW calculations in VASP 6.6.1 (our patched build) of ordered supercells with the undoped lattice, on r²SCAN's structures (with rVV10 in a layered host), with no spin–orbit coupling. Our own script unfolds their bands onto the host's. None of these functionals has the carriers' dynamical screening, which narrows a real doped crystal's gap, and only the hybrid has part of their exchange. The gap's narrowing by carriers missed our check: for Si in β-Ga₂O₃ and Zn in GaAs, HSE06 gave only about 12% of that inferred from measurements, and the meta-GGAs about 5%. For 11 isovalent dopants in tetrahedral hosts and In₂O₃, HSE06's change of gap, with the lattice free, always had the measured sign, and a median error of 0.02 eV, or 18% (15 to 34% in the meta-GGAs). It missed our check on the differences between one host's dopants. The array's shape matters. For 147 dopants in two shapes of cell, scaled to one concentration, r²SCAN's change of gap differed by a median of 0.012 eV (28% of it), and for one in ten by over 0.04 eV, or more than its own size. The edges are the host's own, at Γ and at 0.53 of the way from Γ to K, and each is the mean of any states that the dopant splits, at one k-point of the cell. Its own states, a split-off one or another valley may lie further into the gap."], "members": [{"member": "Ti", "note": "In r²SCAN, TASK and LAK its carriers are neither clearly free nor clearly bound. In HSE06 a band edge isn't well defined.", "r²SCAN": -0.099, "TASK": -0.126, "LAK": -0.11}, {"member": "V", "HSE06": -0.092, "r²SCAN": -0.054, "TASK": -0.072, "LAK": -0.061}, {"member": "Cr", "note": "In TASK and LAK it has a moment. In LAK a band edge isn't well defined. In r²SCAN and TASK other states lie between the host's edges, so the cell's own gap is narrower.", "r²SCAN": -0.002, "TASK": 0.092}, {"member": "Mn", "note": "It lowers its site's symmetry to the point group mm2. Another site or form lies close, and the other methods might prefer it. In r²SCAN, TASK and LAK it has a moment. In r²SCAN, TASK and LAK a band edge isn't well defined."}, {"member": "Fe", "note": "Another site or form lies close, and the other methods might prefer it. In r²SCAN, TASK and LAK it has a moment. In r²SCAN, TASK and LAK a band edge isn't well defined."}, {"member": "Zr", "note": "In r²SCAN, TASK and LAK its carriers are neither clearly free nor clearly bound. In HSE06 a band edge isn't well defined.", "r²SCAN": -0.089, "TASK": -0.117, "LAK": -0.099}, {"member": "Nb", "HSE06": -0.087, "r²SCAN": -0.045, "TASK": -0.06, "LAK": -0.051}, {"member": "Mo", "note": "In TASK other states lie between the host's edges, so the cell's own gap is narrower.", "HSE06": -0.004, "r²SCAN": -0.006, "TASK": 0.0, "LAK": -0.006}, {"member": "Tc", "note": "It lowers its site's symmetry to the point group mm2. Another site or form lies close, and the other methods might prefer it. In r²SCAN, TASK and LAK it has a moment. In r²SCAN and LAK a band edge isn't well defined. In TASK other states lie between the host's edges, so the cell's own gap is narrower.", "TASK": 0.041}, {"member": "Ru", "note": "It lowers its site's symmetry to the point group mm2. Another site or form lies close, and the other methods might prefer it. In r²SCAN, TASK and LAK a band edge isn't well defined."}, {"member": "Sn", "note": "In HSE06, r²SCAN, TASK and LAK its carriers are neither clearly free nor clearly bound. In HSE06, r²SCAN, TASK and LAK a band edge isn't well defined."}, {"member": "Hf", "note": "In r²SCAN, TASK and LAK its carriers are neither clearly free nor clearly bound. In HSE06 a band edge isn't well defined.", "r²SCAN": -0.088, "TASK": -0.116, "LAK": -0.098}, {"member": "Ta", "HSE06": -0.087, "r²SCAN": -0.045, "TASK": -0.061, "LAK": -0.052}, {"member": "Os", "note": "It lowers its site's symmetry to the point group mm2. In HSE06, r²SCAN and LAK a band edge isn't well defined. In TASK other states lie between the host's edges, so the cell's own gap is narrower.", "TASK": 0.147}], "agreement": {"margin": 0.01, "all methods": {"on_each_member's_sign": {"agree": 6, "disagree": 0, "too_close_to_tell": 2}, "on_each_pair's_order": {"agree": 21, "disagree": 0, "too_close_to_tell": 7}}, "r²SCAN against TASK": {"on_each_member's_sign": {"agree": 6, "disagree": 0, "too_close_to_tell": 2}, "on_each_pair's_order": {"agree": 21, "disagree": 0, "too_close_to_tell": 7}, "mean_difference": 0.004, "mean_absolute_difference_as_percent_of_the_mean_size": 36.0, "mean_absolute_difference_in_changes_between_members_as_percent_of_their_mean_size": 46.4}, "LAK against TASK": {"on_each_member's_sign": {"agree": 6, "disagree": 0, "too_close_to_tell": 1}, "on_each_pair's_order": {"agree": 15, "disagree": 0, "too_close_to_tell": 6}, "mean_difference": 0.0107, "mean_absolute_difference_as_percent_of_the_mean_size": 15.8, "mean_absolute_difference_in_changes_between_members_as_percent_of_their_mean_size": 17.7}, "HSE06 against TASK": {"on_each_member's_sign": {"agree": 3, "disagree": 0, "too_close_to_tell": 1}, "on_each_pair's_order": {"agree": 3, "disagree": 0, "too_close_to_tell": 3}, "mean_difference": -0.0192, "mean_absolute_difference_as_percent_of_the_mean_size": 39.9, "mean_absolute_difference_in_changes_between_members_as_percent_of_their_mean_size": 34.6}}}, {"quantity": "the change in the gap once the lattice is free, in eV", "methods_and_checks": ["Plane-wave PAW calculations in VASP 6.6.1 (our patched build) of ordered supercells with the undoped lattice, on r²SCAN's structures (with rVV10 in a layered host), with no spin–orbit coupling. Our own script unfolds their bands onto the host's. None of these functionals has the carriers' dynamical screening, which narrows a real doped crystal's gap, and only the hybrid has part of their exchange. The gap's narrowing by carriers missed our check: for Si in β-Ga₂O₃ and Zn in GaAs, HSE06 gave only about 12% of that inferred from measurements, and the meta-GGAs about 5%. For 11 isovalent dopants in tetrahedral hosts and In₂O₃, HSE06's change of gap, with the lattice free, always had the measured sign, and a median error of 0.02 eV, or 18% (15 to 34% in the meta-GGAs). It missed our check on the differences between one host's dopants. The array's shape matters. For 147 dopants in two shapes of cell, scaled to one concentration, r²SCAN's change of gap differed by a median of 0.012 eV (28% of it), and for one in ten by over 0.04 eV, or more than its own size. The edges are the host's own, at Γ and at 0.53 of the way from Γ to K, and each is the mean of any states that the dopant splits, at one k-point of the cell. Its own states, a split-off one or another valley may lie further into the gap. To that is added the undoped host's change of gap, in r²SCAN+rVV10, under the strain that would free the doped cell."], "members": [{"member": "Ti", "note": "In r²SCAN, TASK and LAK its carriers are neither clearly free nor clearly bound. In HSE06 a band edge isn't well defined.", "r²SCAN": -0.154, "TASK": -0.18, "LAK": -0.165}, {"member": "V", "HSE06": -0.137, "r²SCAN": -0.1, "TASK": -0.118, "LAK": -0.107}, {"member": "Cr", "note": "In TASK and LAK it has a moment. In LAK a band edge isn't well defined. In r²SCAN and TASK other states lie between the host's edges, so the cell's own gap is narrower.", "r²SCAN": -0.006, "TASK": 0.088}, {"member": "Mn", "note": "It lowers its site's symmetry to the point group mm2. Another site or form lies close, and the other methods might prefer it. In r²SCAN, TASK and LAK it has a moment. In r²SCAN, TASK and LAK a band edge isn't well defined."}, {"member": "Fe", "note": "Another site or form lies close, and the other methods might prefer it. In r²SCAN, TASK and LAK it has a moment. In r²SCAN, TASK and LAK a band edge isn't well defined."}, {"member": "Zr", "note": "In r²SCAN, TASK and LAK its carriers are neither clearly free nor clearly bound. In HSE06 a band edge isn't well defined.", "r²SCAN": -0.147, "TASK": -0.175, "LAK": -0.157}, {"member": "Nb", "HSE06": -0.133, "r²SCAN": -0.091, "TASK": -0.106, "LAK": -0.097}, {"member": "Mo", "note": "In TASK other states lie between the host's edges, so the cell's own gap is narrower.", "HSE06": -0.005, "r²SCAN": -0.007, "TASK": -0.001, "LAK": -0.007}, {"member": "Tc", "note": "It lowers its site's symmetry to the point group mm2. Another site or form lies close, and the other methods might prefer it. In r²SCAN, TASK and LAK it has a moment. In r²SCAN and LAK a band edge isn't well defined. In TASK other states lie between the host's edges, so the cell's own gap is narrower.", "TASK": 0.037}, {"member": "Ru", "note": "It lowers its site's symmetry to the point group mm2. Another site or form lies close, and the other methods might prefer it. In r²SCAN, TASK and LAK a band edge isn't well defined."}, {"member": "Sn", "note": "In HSE06, r²SCAN, TASK and LAK its carriers are neither clearly free nor clearly bound. In HSE06, r²SCAN, TASK and LAK a band edge isn't well defined."}, {"member": "Hf", "note": "In r²SCAN, TASK and LAK its carriers are neither clearly free nor clearly bound. In HSE06 a band edge isn't well defined.", "r²SCAN": -0.145, "TASK": -0.173, "LAK": -0.155}, {"member": "Ta", "HSE06": -0.133, "r²SCAN": -0.091, "TASK": -0.107, "LAK": -0.098}, {"member": "Os", "note": "It lowers its site's symmetry to the point group mm2. In HSE06, r²SCAN and LAK a band edge isn't well defined. In TASK other states lie between the host's edges, so the cell's own gap is narrower.", "TASK": 0.143}], "agreement": {"margin": 0.01, "all methods": {"on_each_member's_sign": {"agree": 6, "disagree": 0, "too_close_to_tell": 2}, "on_each_pair's_order": {"agree": 21, "disagree": 0, "too_close_to_tell": 7}}, "r²SCAN against TASK": {"on_each_member's_sign": {"agree": 6, "disagree": 0, "too_close_to_tell": 2}, "on_each_pair's_order": {"agree": 21, "disagree": 0, "too_close_to_tell": 7}, "mean_difference": 0.00387, "mean_absolute_difference_as_percent_of_the_mean_size": 24.4, "mean_absolute_difference_in_changes_between_members_as_percent_of_their_mean_size": 35.8}, "LAK against TASK": {"on_each_member's_sign": {"agree": 6, "disagree": 0, "too_close_to_tell": 1}, "on_each_pair's_order": {"agree": 15, "disagree": 0, "too_close_to_tell": 6}, "mean_difference": 0.0106, "mean_absolute_difference_as_percent_of_the_mean_size": 10.0, "mean_absolute_difference_in_changes_between_members_as_percent_of_their_mean_size": 13.0}, "HSE06 against TASK": {"on_each_member's_sign": {"agree": 3, "disagree": 0, "too_close_to_tell": 1}, "on_each_pair's_order": {"agree": 3, "disagree": 0, "too_close_to_tell": 3}, "mean_difference": -0.019, "mean_absolute_difference_as_percent_of_the_mean_size": 22.9, "mean_absolute_difference_in_changes_between_members_as_percent_of_their_mean_size": 21.6}}}, {"quantity": "the lattice's mean linear strain over the dopants' density, in Å³", "methods_and_checks": ["r²SCAN+rVV10 in VASP 6.6.1 (our patched build): the stress of an ordered supercell, relaxed at the undoped lattice, over the host's stiffness. Against measured lattices, for 17 dopants in Si, Ge, diamond, GaAs, GaSb and two oxides, the median error in the strain over the dopants' density was 0.25 Å³, or 9%, with every sign right, which passed our check. In those oxides, Nb's in SrTiO₃ was 1% too large, and Sn's in In₂O₃ 37% too small. It has no layered host."], "members": [{"member": "Ti", "note": "In r²SCAN, TASK and LAK its carriers are neither clearly free nor clearly bound. In HSE06 a band edge isn't well defined.", "r²SCAN+rVV10": -0.85}, {"member": "V", "r²SCAN+rVV10": -2.75}, {"member": "Cr", "note": "In TASK and LAK it has a moment. In LAK a band edge isn't well defined. In r²SCAN and TASK other states lie between the host's edges, so the cell's own gap is narrower.", "r²SCAN+rVV10": -1.65}, {"member": "Mn", "note": "It lowers its site's symmetry to the point group mm2. Another site or form lies close, and the other methods might prefer it. In r²SCAN, TASK and LAK it has a moment. In r²SCAN, TASK and LAK a band edge isn't well defined.", "r²SCAN+rVV10": -1.05}, {"member": "Fe", "note": "Another site or form lies close, and the other methods might prefer it. In r²SCAN, TASK and LAK it has a moment. In r²SCAN, TASK and LAK a band edge isn't well defined.", "r²SCAN+rVV10": 0.04}, {"member": "Zr", "note": "In r²SCAN, TASK and LAK its carriers are neither clearly free nor clearly bound. In HSE06 a band edge isn't well defined.", "r²SCAN+rVV10": 1.77}, {"member": "Nb", "r²SCAN+rVV10": -0.72}, {"member": "Mo", "note": "In TASK other states lie between the host's edges, so the cell's own gap is narrower.", "r²SCAN+rVV10": 0.0}, {"member": "Tc", "note": "It lowers its site's symmetry to the point group mm2. Another site or form lies close, and the other methods might prefer it. In r²SCAN, TASK and LAK it has a moment. In r²SCAN and LAK a band edge isn't well defined. In TASK other states lie between the host's edges, so the cell's own gap is narrower.", "r²SCAN+rVV10": -0.12}, {"member": "Ru", "note": "It lowers its site's symmetry to the point group mm2. Another site or form lies close, and the other methods might prefer it. In r²SCAN, TASK and LAK a band edge isn't well defined.", "r²SCAN+rVV10": 0.29}, {"member": "Sn", "note": "In HSE06, r²SCAN, TASK and LAK its carriers are neither clearly free nor clearly bound. In HSE06, r²SCAN, TASK and LAK a band edge isn't well defined.", "r²SCAN+rVV10": 4.14}, {"member": "Hf", "note": "In r²SCAN, TASK and LAK its carriers are neither clearly free nor clearly bound. In HSE06 a band edge isn't well defined.", "r²SCAN+rVV10": 1.22}, {"member": "Ta", "r²SCAN+rVV10": -0.79}, {"member": "Os", "note": "It lowers its site's symmetry to the point group mm2. In HSE06, r²SCAN and LAK a band edge isn't well defined. In TASK other states lie between the host's edges, so the cell's own gap is narrower.", "r²SCAN+rVV10": 0.49}]}, {"quantity": "the strain across c over the dopants' density, in Å³", "methods_and_checks": ["r²SCAN+rVV10 in VASP 6.6.1 (our patched build): the stress of an ordered supercell, relaxed at the undoped lattice, over the host's stiffness. Against measured lattices, for 17 dopants in Si, Ge, diamond, GaAs, GaSb and two oxides, the median error in the strain over the dopants' density was 0.25 Å³, or 9%, with every sign right, which passed our check. In those oxides, Nb's in SrTiO₃ was 1% too large, and Sn's in In₂O₃ 37% too small. It has no layered host."], "members": [{"member": "Ti", "note": "In r²SCAN, TASK and LAK its carriers are neither clearly free nor clearly bound. In HSE06 a band edge isn't well defined.", "r²SCAN+rVV10": 4.99}, {"member": "V", "r²SCAN+rVV10": 1.43}, {"member": "Cr", "note": "In TASK and LAK it has a moment. In LAK a band edge isn't well defined. In r²SCAN and TASK other states lie between the host's edges, so the cell's own gap is narrower.", "r²SCAN+rVV10": -1.74}, {"member": "Mn", "note": "It lowers its site's symmetry to the point group mm2. Another site or form lies close, and the other methods might prefer it. In r²SCAN, TASK and LAK it has a moment. In r²SCAN, TASK and LAK a band edge isn't well defined.", "r²SCAN+rVV10": -0.36}, {"member": "Fe", "note": "Another site or form lies close, and the other methods might prefer it. In r²SCAN, TASK and LAK it has a moment. In r²SCAN, TASK and LAK a band edge isn't well defined.", "r²SCAN+rVV10": 1.48}, {"member": "Zr", "note": "In r²SCAN, TASK and LAK its carriers are neither clearly free nor clearly bound. In HSE06 a band edge isn't well defined.", "r²SCAN+rVV10": 8.93}, {"member": "Nb", "r²SCAN+rVV10": 4.19}, {"member": "Mo", "note": "In TASK other states lie between the host's edges, so the cell's own gap is narrower.", "r²SCAN+rVV10": 0.09}, {"member": "Tc", "note": "It lowers its site's symmetry to the point group mm2. Another site or form lies close, and the other methods might prefer it. In r²SCAN, TASK and LAK it has a moment. In r²SCAN and LAK a band edge isn't well defined. In TASK other states lie between the host's edges, so the cell's own gap is narrower.", "r²SCAN+rVV10": 0.31}, {"member": "Ru", "note": "It lowers its site's symmetry to the point group mm2. Another site or form lies close, and the other methods might prefer it. In r²SCAN, TASK and LAK a band edge isn't well defined.", "r²SCAN+rVV10": 1.16}, {"member": "Sn", "note": "In HSE06, r²SCAN, TASK and LAK its carriers are neither clearly free nor clearly bound. In HSE06, r²SCAN, TASK and LAK a band edge isn't well defined.", "r²SCAN+rVV10": 8.76}, {"member": "Hf", "note": "In r²SCAN, TASK and LAK its carriers are neither clearly free nor clearly bound. In HSE06 a band edge isn't well defined.", "r²SCAN+rVV10": 8.0}, {"member": "Ta", "r²SCAN+rVV10": 4.06}, {"member": "Os", "note": "It lowers its site's symmetry to the point group mm2. In HSE06, r²SCAN and LAK a band edge isn't well defined. In TASK other states lie between the host's edges, so the cell's own gap is narrower.", "r²SCAN+rVV10": 1.15}]}, {"quantity": "the strain along c over the dopants' density, in Å³", "methods_and_checks": ["r²SCAN+rVV10 in VASP 6.6.1 (our patched build): the stress of an ordered supercell, relaxed at the undoped lattice, over the host's stiffness. Against measured lattices, for 17 dopants in Si, Ge, diamond, GaAs, GaSb and two oxides, the median error in the strain over the dopants' density was 0.25 Å³, or 9%, with every sign right, which passed our check. In those oxides, Nb's in SrTiO₃ was 1% too large, and Sn's in In₂O₃ 37% too small. It has no layered host."], "members": [{"member": "Ti", "note": "In r²SCAN, TASK and LAK its carriers are neither clearly free nor clearly bound. In HSE06 a band edge isn't well defined.", "r²SCAN+rVV10": -12.52}, {"member": "V", "r²SCAN+rVV10": -11.12}, {"member": "Cr", "note": "In TASK and LAK it has a moment. In LAK a band edge isn't well defined. In r²SCAN and TASK other states lie between the host's edges, so the cell's own gap is narrower.", "r²SCAN+rVV10": -1.46}, {"member": "Mn", "note": "It lowers its site's symmetry to the point group mm2. Another site or form lies close, and the other methods might prefer it. In r²SCAN, TASK and LAK it has a moment. In r²SCAN, TASK and LAK a band edge isn't well defined.", "r²SCAN+rVV10": -2.44}, {"member": "Fe", "note": "Another site or form lies close, and the other methods might prefer it. In r²SCAN, TASK and LAK it has a moment. In r²SCAN, TASK and LAK a band edge isn't well defined.", "r²SCAN+rVV10": -2.85}, {"member": "Zr", "note": "In r²SCAN, TASK and LAK its carriers are neither clearly free nor clearly bound. In HSE06 a band edge isn't well defined.", "r²SCAN+rVV10": -12.54}, {"member": "Nb", "r²SCAN+rVV10": -10.53}, {"member": "Mo", "note": "In TASK other states lie between the host's edges, so the cell's own gap is narrower.", "r²SCAN+rVV10": -0.18}, {"member": "Tc", "note": "It lowers its site's symmetry to the point group mm2. Another site or form lies close, and the other methods might prefer it. In r²SCAN, TASK and LAK it has a moment. In r²SCAN and LAK a band edge isn't well defined. In TASK other states lie between the host's edges, so the cell's own gap is narrower.", "r²SCAN+rVV10": -0.98}, {"member": "Ru", "note": "It lowers its site's symmetry to the point group mm2. Another site or form lies close, and the other methods might prefer it. In r²SCAN, TASK and LAK a band edge isn't well defined.", "r²SCAN+rVV10": -1.44}, {"member": "Sn", "note": "In HSE06, r²SCAN, TASK and LAK its carriers are neither clearly free nor clearly bound. In HSE06, r²SCAN, TASK and LAK a band edge isn't well defined.", "r²SCAN+rVV10": -5.11}, {"member": "Hf", "note": "In r²SCAN, TASK and LAK its carriers are neither clearly free nor clearly bound. In HSE06 a band edge isn't well defined.", "r²SCAN+rVV10": -12.34}, {"member": "Ta", "r²SCAN+rVV10": -10.48}, {"member": "Os", "note": "It lowers its site's symmetry to the point group mm2. In HSE06, r²SCAN and LAK a band edge isn't well defined. In TASK other states lie between the host's edges, so the cell's own gap is narrower.", "r²SCAN+rVV10": -0.83}]}, {"quantity": "the Fermi level's depth into the valence band, in eV", "methods_and_checks": ["Plane-wave PAW calculations in VASP 6.6.1 (our patched build) of ordered supercells with the undoped lattice, on r²SCAN's structures (with rVV10 in a layered host), with no spin–orbit coupling. Our own script unfolds their bands onto the host's. The rise of the absorption edge, or of the Fermi level over the valence edge, missed our check: for 10 donors in oxides and GaN, HSE06's was always above the measured one, by a median of 0.24 eV, or 82%, and the meta-GGAs' by 0.23 to 0.29 eV. It had the right order in 39 of the 41 pairs of one lab's samples that differ by over 0.05 eV. Between two shapes of cell, for 120 donors and acceptors in r²SCAN, the dopant's effect on the Fermi level differed by a median of 0.006 eV (2% of its depth), and for one in ten by over 0.04 eV (9%). Its effect on the mass differed by under 4% of the mass for nine in ten. "], "members": [{"member": "V", "HSE06": 0.44, "r²SCAN": 0.39, "TASK": 0.402, "LAK": 0.402}, {"member": "Nb", "HSE06": 0.448, "r²SCAN": 0.4, "TASK": 0.414, "LAK": 0.413}, {"member": "Ta", "HSE06": 0.443, "r²SCAN": 0.396, "TASK": 0.409, "LAK": 0.408}], "agreement": {"margin": 0.03, "all methods": {"on_each_member's_sign": {"agree": 3, "disagree": 0}, "on_each_pair's_order": {"agree": 0, "disagree": 0, "too_close_to_tell": 3}}, "r²SCAN against HSE06": {"on_each_member's_sign": {"agree": 3, "disagree": 0}, "on_each_pair's_order": {"agree": 0, "disagree": 0, "too_close_to_tell": 3}, "mean_difference": -0.0483, "mean_absolute_difference_as_percent_of_the_mean_size": 10.9, "mean_absolute_difference_in_changes_between_members_as_percent_of_their_mean_size": null}, "TASK against HSE06": {"on_each_member's_sign": {"agree": 3, "disagree": 0}, "on_each_pair's_order": {"agree": 0, "disagree": 0, "too_close_to_tell": 3}, "mean_difference": -0.0353, "mean_absolute_difference_as_percent_of_the_mean_size": 8.0, "mean_absolute_difference_in_changes_between_members_as_percent_of_their_mean_size": null}, "LAK against HSE06": {"on_each_member's_sign": {"agree": 3, "disagree": 0}, "on_each_pair's_order": {"agree": 0, "disagree": 0, "too_close_to_tell": 3}, "mean_difference": -0.036, "mean_absolute_difference_as_percent_of_the_mean_size": 8.1, "mean_absolute_difference_in_changes_between_members_as_percent_of_their_mean_size": null}}}, {"quantity": "the holes' optical mass, in free electron masses", "methods_and_checks": ["Plane-wave PAW calculations in VASP 6.6.1 (our patched build) of ordered supercells with the undoped lattice, on r²SCAN's structures (with rVV10 in a layered host), with no spin–orbit coupling. Our own script unfolds their bands onto the host's. The masses missed our check against measured plasma energies: for 10 pairs of host and dopant, HSE06's median error was 32%, and the meta-GGAs' 19 to 34%. In HSE06, Mo in In₂O₃ got no mass, and counts as a miss. P in Ge was within 1%, Sn in In₂O₃ about 10% too light, C in GaAs 45% too heavy, and Nb in SrTiO₃ 65% too light. Two labs' masses for Al in ZnO themselves differ by a factor of 1.8. Between two shapes of cell, for 120 donors and acceptors in r²SCAN, the dopant's effect on the Fermi level differed by a median of 0.006 eV (2% of its depth), and for one in ten by over 0.04 eV (9%). Its effect on the mass differed by under 4% of the mass for nine in ten."], "members": [{"member": "V", "HSE06": 0.721, "r²SCAN": 0.802, "TASK": 0.77, "LAK": 0.783}, {"member": "Nb", "HSE06": 0.71, "r²SCAN": 0.786, "TASK": 0.754, "LAK": 0.768}, {"member": "Ta", "HSE06": 0.713, "r²SCAN": 0.79, "TASK": 0.758, "LAK": 0.772}], "agreement": {"margin": 0.06, "all methods": {"on_each_member's_sign": {"agree": 3, "disagree": 0}, "on_each_pair's_order": {"agree": 0, "disagree": 0, "too_close_to_tell": 3}}, "r²SCAN against HSE06": {"on_each_member's_sign": {"agree": 3, "disagree": 0}, "on_each_pair's_order": {"agree": 0, "disagree": 0, "too_close_to_tell": 3}, "mean_difference": 0.078, "mean_absolute_difference_as_percent_of_the_mean_size": 10.9, "mean_absolute_difference_in_changes_between_members_as_percent_of_their_mean_size": null}, "TASK against HSE06": {"on_each_member's_sign": {"agree": 3, "disagree": 0}, "on_each_pair's_order": {"agree": 0, "disagree": 0, "too_close_to_tell": 3}, "mean_difference": 0.046, "mean_absolute_difference_as_percent_of_the_mean_size": 6.4, "mean_absolute_difference_in_changes_between_members_as_percent_of_their_mean_size": null}, "LAK against HSE06": {"on_each_member's_sign": {"agree": 3, "disagree": 0}, "on_each_pair's_order": {"agree": 0, "disagree": 0, "too_close_to_tell": 3}, "mean_difference": 0.0597, "mean_absolute_difference_as_percent_of_the_mean_size": 8.3, "mean_absolute_difference_in_changes_between_members_as_percent_of_their_mean_size": null}}}, {"quantity": "the holes' optical mass over that of the undoped host's rigid bands with as many, less one, in %", "methods_and_checks": ["Plane-wave PAW calculations in VASP 6.6.1 (our patched build) of ordered supercells with the undoped lattice, on r²SCAN's structures (with rVV10 in a layered host), with no spin–orbit coupling. Our own script unfolds their bands onto the host's. Between two shapes of cell, for 120 donors and acceptors in r²SCAN, the dopant's effect on the Fermi level differed by a median of 0.006 eV (2% of its depth), and for one in ten by over 0.04 eV (9%). Its effect on the mass differed by under 4% of the mass for nine in ten."], "members": [{"member": "V", "HSE06": 0.0, "r²SCAN": 4.0, "TASK": 4.0, "LAK": 4.0}, {"member": "Nb", "HSE06": -2.0, "r²SCAN": 2.0, "TASK": 2.0, "LAK": 2.0}, {"member": "Ta", "HSE06": -1.0, "r²SCAN": 2.0, "TASK": 2.0, "LAK": 2.0}], "agreement": {"margin": 8.0, "all methods": {"on_each_member's_sign": {"agree": 0, "disagree": 0, "too_close_to_tell": 3}, "on_each_pair's_order": {"agree": 0, "disagree": 0, "too_close_to_tell": 3}}, "r²SCAN against HSE06": {"on_each_member's_sign": {"agree": 0, "disagree": 0, "too_close_to_tell": 3}, "on_each_pair's_order": {"agree": 0, "disagree": 0, "too_close_to_tell": 3}, "mean_difference": 3.67, "mean_absolute_difference_as_percent_of_the_mean_size": null, "mean_absolute_difference_in_changes_between_members_as_percent_of_their_mean_size": null}, "TASK against HSE06": {"on_each_member's_sign": {"agree": 0, "disagree": 0, "too_close_to_tell": 3}, "on_each_pair's_order": {"agree": 0, "disagree": 0, "too_close_to_tell": 3}, "mean_difference": 3.67, "mean_absolute_difference_as_percent_of_the_mean_size": null, "mean_absolute_difference_in_changes_between_members_as_percent_of_their_mean_size": null}, "LAK against HSE06": {"on_each_member's_sign": {"agree": 0, "disagree": 0, "too_close_to_tell": 3}, "on_each_pair's_order": {"agree": 0, "disagree": 0, "too_close_to_tell": 3}, "mean_difference": 3.67, "mean_absolute_difference_as_percent_of_the_mean_size": null, "mean_absolute_difference_in_changes_between_members_as_percent_of_their_mean_size": null}}}, {"quantity": "the scattering potential for holes, in eV Å³", "methods_and_checks": ["Plane-wave PAW calculations in VASP 6.6.1 (our patched build) of ordered supercells with the undoped lattice, on r²SCAN's structures (with rVV10 in a layered host), with no spin–orbit coupling. Our own script unfolds their bands onto the host's. The array folds host states near the valence edge onto each other, and the dopant's self-consistent potential mixes them. The scattering potential is the root-mean-square matrix element between those that first become nearly level, about 0.67 eV from the edge and 0.66 Å⁻¹ apart, times the cell's volume. Where a second band is nearly level at the same wavevector, the mean includes the element with it too, which may be zero by symmetry. In the Born approximation the rate of scattering between them goes as its square. It isn't a mobility, and says nothing of scattering between other states. It's left out where the dopant mixes them strongly with further levels. It hasn't been checked against measurements."], "members": [{"member": "V", "HSE06": 81.0, "r²SCAN": 81.0, "TASK": 92.0, "LAK": 83.0}, {"member": "Nb", "HSE06": 89.0, "r²SCAN": 82.0, "TASK": 89.0, "LAK": 82.0}, {"member": "Ta", "HSE06": 96.0, "r²SCAN": 88.0, "TASK": 97.0, "LAK": 91.0}], "agreement": {"margin": 10.0, "all methods": {"on_each_member's_sign": {"agree": 3, "disagree": 0}, "on_each_pair's_order": {"agree": 0, "disagree": 0, "too_close_to_tell": 3}}, "r²SCAN against HSE06": {"on_each_member's_sign": {"agree": 3, "disagree": 0}, "on_each_pair's_order": {"agree": 0, "disagree": 0, "too_close_to_tell": 3}, "mean_difference": -5.0, "mean_absolute_difference_as_percent_of_the_mean_size": 5.6, "mean_absolute_difference_in_changes_between_members_as_percent_of_their_mean_size": null}, "TASK against HSE06": {"on_each_member's_sign": {"agree": 3, "disagree": 0}, "on_each_pair's_order": {"agree": 0, "disagree": 0, "too_close_to_tell": 3}, "mean_difference": 4.0, "mean_absolute_difference_as_percent_of_the_mean_size": 4.5, "mean_absolute_difference_in_changes_between_members_as_percent_of_their_mean_size": null}, "LAK against HSE06": {"on_each_member's_sign": {"agree": 3, "disagree": 0}, "on_each_pair's_order": {"agree": 0, "disagree": 0, "too_close_to_tell": 3}, "mean_difference": -3.33, "mean_absolute_difference_as_percent_of_the_mean_size": 5.3, "mean_absolute_difference_in_changes_between_members_as_percent_of_their_mean_size": null}}}]}